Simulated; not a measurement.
{"formula": "Ca2AuN", "space_group": "R-3m", "property": "band gap under pressure", "method": {"name": "r²SCAN, from cells of slightly less and more volume with the shape and atoms relaxed, at 0 K", "program": "dft", "known_error": "In our tests of r²SCAN on nine mostly stiff crystals without moments, the gap's dE/d ln V was on average 1.0 eV from the measured one and its dE/dP 7 meV per GPa, though a soft crystal's error per GPa can be many times that."}, "notes": ["The slopes leave out spin–orbit coupling, which can change them.", "The remaining notes are on the crystal's structure and ground state.", "With spin–orbit coupling a gap in r²SCAN is usually too narrow, so it needn't be nearer the real one than the gap without."], "structure": {"cell": {"a": 3.632, "c": 21.17}, "sites": [["Ca", "6c", 0, 0, 0.225], ["Au", "3a", 0, 0, 0], ["N", "3b", 0, 0, 0.5]], "relaxed_in": "r²SCAN", "starting_structure": "a calculated one from the Alexandria database"}, "values": {"gap_slope_with_pressure_meV_per_GPa": -38.0, "gap_slope_with_log_volume_eV": 2.32, "least_direct_gap_slope_with_log_volume_eV": 2.32, "hydrostatic_bulk_modulus_GPa": 61.1}, "ground_state": {"method": "r²SCAN", "program": "dft", "energy_above_hull_meV_per_atom": 18, "band_gap_eV": 0.94, "band_gap_with_spin_orbit_eV": 0.82, "magnetic_order": "none"}, "notes_on_the_results": {"notes": ["With 2% less and more volume (steps of 0.02 in ln V), and the shape and atoms relaxed, the pressure changes by +1.27 and −1.17 GPa, which is a bulk modulus of 61.1 GPa. Each 1% of volume changes a by 0.33% and c by 0.33%.", "The r²SCAN gap changes by −49 meV when squeezed and by +44 meV when stretched, so dE/d ln V is 2.32 eV and dE/dP is −38.0 meV per GPa.", "The gap stays direct, so the least direct gap has nearly the same slope.", "The remaining notes are on the crystal's structure and ground state.", "The crystal lies 18 meV per atom above another structure of this formula, a measured one (COD 1510065) in space group Cmcm.", "At its size, the gap in r²SCAN is typically 20 to 40% too narrow, by our tests, and can be under half the real one."]}, "run_times": {"this_property": ["r²SCAN relaxation in a fixed cell, 5 runs (4 atoms, 500 k-points): from 8 s (1 step) to 15 s (3 steps) on 4 vCPUs (Intel Xeon), summing to 62 s.", "r²SCAN single point with band energies, 3 runs (4 atoms, bands at 37 k-points): from 7 s (128 k-points) to 8 s (338 k-points) on 4 vCPUs (Intel Xeon), summing to 23 s.", "Together these used 5.7 vCPU-minutes."]}}